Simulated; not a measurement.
{"formula": "AcIrAsO", "space_group": "P4/nmm", "property": "plasma frequency and Fermi velocity", "method": {"name": "r²SCAN", "program": "The DFT code and BoltzTraP2 26.3.1", "known_error": "In our tests on 28 metals, its plasma frequencies missed the measured ones by 13% in the median and were mostly too high, most of all in the magnets Fe and FeSn, at 1.7 and 2.6 times the measured."}, "notes": ["BoltzTraP2 interpolated the bands from 312 irreducible k-points. The sums over the Fermi surface are at 300 K, without spin–orbit coupling. The plasma frequency is Drude's, unscreened. All electrons are taken to have one mean free path λ, which isn't calculated. Correlations that make electrons heavier are left out."], "structure": {"origin_choice": 2, "cell": {"a": 4.141, "c": 9.047}, "sites": [["Ac", "2c", 0.25, 0.25, 0.3546], ["Ir", "2a", 0.75, 0.25, 0], ["As", "2c", 0.25, 0.25, 0.85], ["O", "2b", 0.75, 0.25, 0.5]], "relaxed_in": "r²SCAN", "starting_structure": "a calculated one from the Alexandria database"}, "values": {"plasma_frequency_eV": 3.14, "rms_fermi_velocity_1e5_m_per_s": 4.98, "resistivity_times_mean_free_path_1e-16_ohm_m2": 25.1, "lowest_plasma_frequency_eV": 0.76, "highest_plasma_frequency_eV": 3.81, "resistivity_times_mean_free_path_along_best_axis_1e-16_ohm_m2": 17.2, "resistivity_times_mean_free_path_along_worst_axis_1e-16_ohm_m2": 338}, "ground_state": {"method": "r²SCAN", "program": "dft", "energy_above_hull_meV_per_atom": 0, "magnetic_order": "none"}, "notes_on_the_results": {"notes": ["The plasma frequency is 3.81 eV in the ab plane and 0.76 along c, with a root mean square of 3.14. On their own k-mesh, these sums have 0.29 states per eV and atom at the Fermi level.", "The resistivity times λ is 17.2 × 10⁻¹⁶ Ω m² in the ab plane and 338 along c, with a harmonic mean of 25.1."]}, "run_times": {"this_property": ["r²SCAN single point with band energies, 2 runs (8 atoms, 294 k-points): 33 s (bands at 60 k-points) and 46 s (bands at 126 k-points) on 4 vCPUs (Intel Xeon).", "r²SCAN single point with band energies, 3 runs (8 atoms, 294 k-points): from 15 s to 24 s (both of those: bands at 320 k-points) on 16 vCPUs (Intel Xeon), summing to 57 s.", "BoltzTraP2, band interpolation and Boltzmann transport, 3 runs (8 atoms, 4 bands): from 2 s (60 irreducible k-points) to 4 s (312 irreducible k-points) on 4 vCPUs (AMD EPYC), summing to 8 s.", "Together these used 21 vCPU-minutes."]}}